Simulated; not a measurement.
{"series": "dissociative adsorption, as the face changes (reaction: Ge₂H₆(g) → GeH₃* + GeH₃*; crystal: Si; cover of the other sites: H)", "what_changes": "the face", "about": "These values are gathered from the members' own records, and the series may have further members that aren't given here. A pair of members is compared in the methods that have both. The methods disagree on it if two put it in opposite orders, each by more than any stated margin, and it's otherwise too close to tell if one is within that margin. Signs are counted likewise. A percentage is null where the mean size is within the margin. Agreement between methods doesn't show that they're right.", "quantities": [{"quantity": "the barrier from the lowest earlier minimum on the surface to the saddle, in eV", "methods_and_checks": [{"for": ["(001)-2×1 with rebonded SB steps, at two neighbouring rebonded atoms at a step's foot (bare Si and bare Si)", "(001)-2×1 with unrebonded SB steps, at two neighbouring atoms of a step's edge (bare Si and bare Si)", "(001)-2×1, at the two atoms of one dimer (bare Si and bare Si)", "(111), at two neighbouring top atoms (bare Si and bare Si)"], "about": "Plane-wave PAW DFT on slabs in the DFT code, with no zero-point terms. A learned potential proposed the structures, r²SCAN+rVV10 converged them, and any other method is a single point on those. This sort of step missed our check against measurements. Against 3 measured activation energies of hydrides' and HCl's sticking on Si(001) and Ge(001), with zero-point terms added and the lowest of our mechanisms for each, r²SCAN+rVV10 was off by 0.33 eV on average (98% of their mean size), and too low in each. On the same structures the error was 0.26 eV (77%) in HSE06-D3(BJ), 0.21 eV (62%) in rev-vdW-DF2, 0.19 eV (57%) in RPBE. An apparent activation energy of sticking is only a rough measure of the saddle's energy from the gas. RPBE has no dispersion term, so can put a state that dispersion binds, as it does a large adsorbed molecule, far too high. The methods' agreement is therefore also counted without it."}, {"for": ["(110), at two bonded surface atoms (bare Si and bare Si)"], "about": "Plane-wave PAW DFT on slabs in the DFT code, with no zero-point terms. A learned potential proposed the structures, r²SCAN+rVV10 converged them, and any other method is a single point on those. This sort of step missed our check against measurements. Against 3 measured activation energies of hydrides' and HCl's sticking on Si(001) and Ge(001), with zero-point terms added and the lowest of our mechanisms for each, r²SCAN+rVV10 was off by 0.33 eV on average (98% of their mean size), and too low in each. On the same structures the error was 0.26 eV (77%) in HSE06-D3(BJ), 0.21 eV (62%) in rev-vdW-DF2, 0.19 eV (57%) in RPBE. An apparent activation energy of sticking is only a rough measure of the saddle's energy from the gas. RPBE has no dispersion term, so can put a state that dispersion binds, as it does a large adsorbed molecule, far too high. The methods' agreement is therefore also counted without it. A value “on a cluster” is a hybrid's on the slab, corrected to the named method on a cluster that is cut from it, and so isn't independent of that hybrid's."}], "members": [{"member": "(001)-2×1 with rebonded SB steps, at two neighbouring rebonded atoms at a step's foot (bare Si and bare Si)", "note": "Its own record lists a doubt.", "r²SCAN+rVV10": 0.41, "HSE06-D3(BJ)": 0.39, "rev-vdW-DF2": 0.4, "RPBE": 0.53}, {"member": "(001)-2×1 with unrebonded SB steps, at two neighbouring atoms of a step's edge (bare Si and bare Si)", "note": "No path was found."}, {"member": "(001)-2×1, at the two atoms of one dimer (bare Si and bare Si)", "note": "No path was found."}, {"member": "(110), at two bonded surface atoms (bare Si and bare Si)", "note": "Its own record lists a doubt.", "r²SCAN+rVV10": 0.43, "CCSD(T) on a cluster": 0.61, "HSE06-D3(BJ)": 0.46, "rev-vdW-DF2": 0.39, "RPBE": 0.44, "ωB97M-V on a cluster": 0.62}, {"member": "(111), at two neighbouring top atoms (bare Si and bare Si)", "note": "No path was found."}], "agreement": {"margin": 0.03, "all methods but RPBE and CCSD(T) on a cluster and ωB97M-V on a cluster": {"on_each_member's_sign": {"agree": 2, "disagree": 0}, "on_each_pair's_order": {"agree": 0, "disagree": 0, "too_close_to_tell": 1}}, "all methods": {"on_each_member's_sign": {"agree": 2, "disagree": 0}, "on_each_pair's_order": {"agree": 0, "disagree": 1}}, "HSE06-D3(BJ) against r²SCAN+rVV10": {"on_each_member's_sign": {"agree": 2, "disagree": 0}, "on_each_pair's_order": {"agree": 0, "disagree": 0, "too_close_to_tell": 1}, "mean_difference": 0.005, "mean_absolute_difference_as_percent_of_the_mean_size": 6.0, "mean_absolute_difference_in_changes_between_members_as_percent_of_their_mean_size": null}, "rev-vdW-DF2 against r²SCAN+rVV10": {"on_each_member's_sign": {"agree": 2, "disagree": 0}, "on_each_pair's_order": {"agree": 0, "disagree": 0, "too_close_to_tell": 1}, "mean_difference": -0.025, "mean_absolute_difference_as_percent_of_the_mean_size": 6.0, "mean_absolute_difference_in_changes_between_members_as_percent_of_their_mean_size": null}, "RPBE against r²SCAN+rVV10": {"on_each_member's_sign": {"agree": 2, "disagree": 0}, "on_each_pair's_order": {"agree": 0, "disagree": 0, "too_close_to_tell": 1}, "mean_difference": 0.065, "mean_absolute_difference_as_percent_of_the_mean_size": 15.5, "mean_absolute_difference_in_changes_between_members_as_percent_of_their_mean_size": null}}}, {"quantity": "the largest rise on the whole way from the reactants to the products, any desorption included, in eV", "methods_and_checks": [{"for": ["(001)-2×1 with rebonded SB steps, at two neighbouring rebonded atoms at a step's foot (bare Si and bare Si)", "(001)-2×1 with unrebonded SB steps, at two neighbouring atoms of a step's edge (bare Si and bare Si)", "(001)-2×1, at the two atoms of one dimer (bare Si and bare Si)", "(111), at two neighbouring top atoms (bare Si and bare Si)"], "about": "Plane-wave PAW DFT on slabs in the DFT code, with no zero-point terms. A learned potential proposed the structures, r²SCAN+rVV10 converged them, and any other method is a single point on those. This sort of step missed our check against measurements. Against 3 measured activation energies of hydrides' and HCl's sticking on Si(001) and Ge(001), with zero-point terms added and the lowest of our mechanisms for each, r²SCAN+rVV10 was off by 0.33 eV on average (98% of their mean size), and too low in each. On the same structures the error was 0.26 eV (77%) in HSE06-D3(BJ), 0.21 eV (62%) in rev-vdW-DF2, 0.19 eV (57%) in RPBE. An apparent activation energy of sticking is only a rough measure of the saddle's energy from the gas. RPBE has no dispersion term, so can put a state that dispersion binds, as it does a large adsorbed molecule, far too high. The methods' agreement is therefore also counted without it."}, {"for": ["(110), at two bonded surface atoms (bare Si and bare Si)"], "about": "Plane-wave PAW DFT on slabs in the DFT code, with no zero-point terms. A learned potential proposed the structures, r²SCAN+rVV10 converged them, and any other method is a single point on those. This sort of step missed our check against measurements. Against 3 measured activation energies of hydrides' and HCl's sticking on Si(001) and Ge(001), with zero-point terms added and the lowest of our mechanisms for each, r²SCAN+rVV10 was off by 0.33 eV on average (98% of their mean size), and too low in each. On the same structures the error was 0.26 eV (77%) in HSE06-D3(BJ), 0.21 eV (62%) in rev-vdW-DF2, 0.19 eV (57%) in RPBE. An apparent activation energy of sticking is only a rough measure of the saddle's energy from the gas. RPBE has no dispersion term, so can put a state that dispersion binds, as it does a large adsorbed molecule, far too high. The methods' agreement is therefore also counted without it. A value “on a cluster” is a hybrid's on the slab, corrected to the named method on a cluster that is cut from it, and so isn't independent of that hybrid's."}], "members": [{"member": "(001)-2×1 with rebonded SB steps, at two neighbouring rebonded atoms at a step's foot (bare Si and bare Si)", "note": "Its own record lists a doubt.", "r²SCAN+rVV10": 0.41, "HSE06-D3(BJ)": 0.39, "rev-vdW-DF2": 0.4, "RPBE": 0.61}, {"member": "(001)-2×1 with unrebonded SB steps, at two neighbouring atoms of a step's edge (bare Si and bare Si)", "note": "No path was found."}, {"member": "(001)-2×1, at the two atoms of one dimer (bare Si and bare Si)", "note": "No path was found."}, {"member": "(110), at two bonded surface atoms (bare Si and bare Si)", "note": "Its own record lists a doubt.", "r²SCAN+rVV10": 0.43, "CCSD(T) on a cluster": 0.61, "HSE06-D3(BJ)": 0.46, "rev-vdW-DF2": 0.39, "RPBE": 0.58, "ωB97M-V on a cluster": 0.62}, {"member": "(111), at two neighbouring top atoms (bare Si and bare Si)", "note": "No path was found."}], "agreement": {"margin": 0.03, "all methods but RPBE and CCSD(T) on a cluster and ωB97M-V on a cluster": {"on_each_member's_sign": {"agree": 2, "disagree": 0}, "on_each_pair's_order": {"agree": 0, "disagree": 0, "too_close_to_tell": 1}}, "all methods": {"on_each_member's_sign": {"agree": 2, "disagree": 0}, "on_each_pair's_order": {"agree": 0, "disagree": 0, "too_close_to_tell": 1}}, "HSE06-D3(BJ) against r²SCAN+rVV10": {"on_each_member's_sign": {"agree": 2, "disagree": 0}, "on_each_pair's_order": {"agree": 0, "disagree": 0, "too_close_to_tell": 1}, "mean_difference": 0.005, "mean_absolute_difference_as_percent_of_the_mean_size": 6.0, "mean_absolute_difference_in_changes_between_members_as_percent_of_their_mean_size": null}, "rev-vdW-DF2 against r²SCAN+rVV10": {"on_each_member's_sign": {"agree": 2, "disagree": 0}, "on_each_pair's_order": {"agree": 0, "disagree": 0, "too_close_to_tell": 1}, "mean_difference": -0.025, "mean_absolute_difference_as_percent_of_the_mean_size": 6.0, "mean_absolute_difference_in_changes_between_members_as_percent_of_their_mean_size": null}, "RPBE against r²SCAN+rVV10": {"on_each_member's_sign": {"agree": 2, "disagree": 0}, "on_each_pair's_order": {"agree": 0, "disagree": 0, "too_close_to_tell": 1}, "mean_difference": 0.175, "mean_absolute_difference_as_percent_of_the_mean_size": 41.7, "mean_absolute_difference_in_changes_between_members_as_percent_of_their_mean_size": null}}}, {"quantity": "the saddle's energy from the gas, in eV", "methods_and_checks": [{"for": ["(001)-2×1 with rebonded SB steps, at two neighbouring rebonded atoms at a step's foot (bare Si and bare Si)", "(001)-2×1 with unrebonded SB steps, at two neighbouring atoms of a step's edge (bare Si and bare Si)", "(001)-2×1, at the two atoms of one dimer (bare Si and bare Si)", "(111), at two neighbouring top atoms (bare Si and bare Si)"], "about": "Plane-wave PAW DFT on slabs in the DFT code, with no zero-point terms. A learned potential proposed the structures, r²SCAN+rVV10 converged them, and any other method is a single point on those. This sort of step missed our check against measurements. Against 3 measured activation energies of hydrides' and HCl's sticking on Si(001) and Ge(001), with zero-point terms added and the lowest of our mechanisms for each, r²SCAN+rVV10 was off by 0.33 eV on average (98% of their mean size), and too low in each. On the same structures the error was 0.26 eV (77%) in HSE06-D3(BJ), 0.21 eV (62%) in rev-vdW-DF2, 0.19 eV (57%) in RPBE. An apparent activation energy of sticking is only a rough measure of the saddle's energy from the gas. RPBE has no dispersion term, so can put a state that dispersion binds, as it does a large adsorbed molecule, far too high. The methods' agreement is therefore also counted without it."}, {"for": ["(110), at two bonded surface atoms (bare Si and bare Si)"], "about": "Plane-wave PAW DFT on slabs in the DFT code, with no zero-point terms. A learned potential proposed the structures, r²SCAN+rVV10 converged them, and any other method is a single point on those. This sort of step missed our check against measurements. Against 3 measured activation energies of hydrides' and HCl's sticking on Si(001) and Ge(001), with zero-point terms added and the lowest of our mechanisms for each, r²SCAN+rVV10 was off by 0.33 eV on average (98% of their mean size), and too low in each. On the same structures the error was 0.26 eV (77%) in HSE06-D3(BJ), 0.21 eV (62%) in rev-vdW-DF2, 0.19 eV (57%) in RPBE. An apparent activation energy of sticking is only a rough measure of the saddle's energy from the gas. RPBE has no dispersion term, so can put a state that dispersion binds, as it does a large adsorbed molecule, far too high. The methods' agreement is therefore also counted without it. A value “on a cluster” is a hybrid's on the slab, corrected to the named method on a cluster that is cut from it, and so isn't independent of that hybrid's."}], "members": [{"member": "(001)-2×1 with rebonded SB steps, at two neighbouring rebonded atoms at a step's foot (bare Si and bare Si)", "note": "Its own record lists a doubt.", "r²SCAN+rVV10": -0.01, "HSE06-D3(BJ)": -0.24, "rev-vdW-DF2": -0.24, "RPBE": 0.61}, {"member": "(001)-2×1 with unrebonded SB steps, at two neighbouring atoms of a step's edge (bare Si and bare Si)", "note": "No path was found."}, {"member": "(001)-2×1, at the two atoms of one dimer (bare Si and bare Si)", "note": "No path was found."}, {"member": "(110), at two bonded surface atoms (bare Si and bare Si)", "note": "Its own record lists a doubt.", "r²SCAN+rVV10": -0.1, "CCSD(T) on a cluster": 0.1, "HSE06-D3(BJ)": -0.23, "rev-vdW-DF2": -0.12, "RPBE": 0.58, "ωB97M-V on a cluster": 0.03}, {"member": "(111), at two neighbouring top atoms (bare Si and bare Si)", "note": "No path was found."}], "agreement": {"margin": 0.03, "all methods but RPBE and CCSD(T) on a cluster and ωB97M-V on a cluster": {"on_each_member's_sign": {"agree": 1, "disagree": 0, "too_close_to_tell": 1}, "on_each_pair's_order": {"agree": 0, "disagree": 1}}, "all methods": {"on_each_member's_sign": {"agree": 0, "disagree": 2}, "on_each_pair's_order": {"agree": 0, "disagree": 1}}, "HSE06-D3(BJ) against r²SCAN+rVV10": {"on_each_member's_sign": {"agree": 1, "disagree": 0, "too_close_to_tell": 1}, "on_each_pair's_order": {"agree": 0, "disagree": 0, "too_close_to_tell": 1}, "mean_difference": -0.18, "mean_absolute_difference_as_percent_of_the_mean_size": 327.3, "mean_absolute_difference_in_changes_between_members_as_percent_of_their_mean_size": 111.1}, "rev-vdW-DF2 against r²SCAN+rVV10": {"on_each_member's_sign": {"agree": 1, "disagree": 0, "too_close_to_tell": 1}, "on_each_pair's_order": {"agree": 0, "disagree": 1}, "mean_difference": -0.125, "mean_absolute_difference_as_percent_of_the_mean_size": 227.3, "mean_absolute_difference_in_changes_between_members_as_percent_of_their_mean_size": 233.3}, "RPBE against r²SCAN+rVV10": {"on_each_member's_sign": {"agree": 0, "disagree": 1, "too_close_to_tell": 1}, "on_each_pair's_order": {"agree": 0, "disagree": 0, "too_close_to_tell": 1}, "mean_difference": 0.65, "mean_absolute_difference_as_percent_of_the_mean_size": 1181.8, "mean_absolute_difference_in_changes_between_members_as_percent_of_their_mean_size": 66.7}}}, {"quantity": "the adsorption energy, in eV", "methods_and_checks": [{"for": ["(001)-2×1 with rebonded SB steps, at two neighbouring rebonded atoms at a step's foot (bare Si and bare Si)", "(001)-2×1 with unrebonded SB steps, at two neighbouring atoms of a step's edge (bare Si and bare Si)", "(001)-2×1, at the two atoms of one dimer (bare Si and bare Si)", "(111), at two neighbouring top atoms (bare Si and bare Si)"], "about": "Plane-wave PAW DFT on slabs in the DFT code, with no zero-point terms. A learned potential proposed the structures, r²SCAN+rVV10 converged them, and any other method is a single point on those. This sort of step missed our check against measurements. Against 3 measured activation energies of hydrides' and HCl's sticking on Si(001) and Ge(001), with zero-point terms added and the lowest of our mechanisms for each, r²SCAN+rVV10 was off by 0.33 eV on average (98% of their mean size), and too low in each. On the same structures the error was 0.26 eV (77%) in HSE06-D3(BJ), 0.21 eV (62%) in rev-vdW-DF2, 0.19 eV (57%) in RPBE. An apparent activation energy of sticking is only a rough measure of the saddle's energy from the gas. RPBE has no dispersion term, so can put a state that dispersion binds, as it does a large adsorbed molecule, far too high. The methods' agreement is therefore also counted without it."}, {"for": ["(110), at two bonded surface atoms (bare Si and bare Si)"], "about": "Plane-wave PAW DFT on slabs in the DFT code, with no zero-point terms. A learned potential proposed the structures, r²SCAN+rVV10 converged them, and any other method is a single point on those. This sort of step missed our check against measurements. Against 3 measured activation energies of hydrides' and HCl's sticking on Si(001) and Ge(001), with zero-point terms added and the lowest of our mechanisms for each, r²SCAN+rVV10 was off by 0.33 eV on average (98% of their mean size), and too low in each. On the same structures the error was 0.26 eV (77%) in HSE06-D3(BJ), 0.21 eV (62%) in rev-vdW-DF2, 0.19 eV (57%) in RPBE. An apparent activation energy of sticking is only a rough measure of the saddle's energy from the gas. RPBE has no dispersion term, so can put a state that dispersion binds, as it does a large adsorbed molecule, far too high. The methods' agreement is therefore also counted without it. A value “on a cluster” is a hybrid's on the slab, corrected to the named method on a cluster that is cut from it, and so isn't independent of that hybrid's."}], "members": [{"member": "(001)-2×1 with rebonded SB steps, at two neighbouring rebonded atoms at a step's foot (bare Si and bare Si)", "note": "Its own record lists a doubt.", "r²SCAN+rVV10": -0.42, "HSE06-D3(BJ)": -0.63, "rev-vdW-DF2": -0.64, "RPBE": 0.07}, {"member": "(001)-2×1 with unrebonded SB steps, at two neighbouring atoms of a step's edge (bare Si and bare Si)", "r²SCAN+rVV10": -0.39, "HSE06-D3(BJ)": -0.61, "rev-vdW-DF2": -0.38, "RPBE": 0.39}, {"member": "(001)-2×1, at the two atoms of one dimer (bare Si and bare Si)", "r²SCAN+rVV10": -0.52, "HSE06-D3(BJ)": -0.72, "rev-vdW-DF2": -0.52, "RPBE": 0.23}, {"member": "(110), at two bonded surface atoms (bare Si and bare Si)", "note": "Its own record lists a doubt.", "r²SCAN+rVV10": -0.54, "CCSD(T) on a cluster": -0.51, "HSE06-D3(BJ)": -0.69, "rev-vdW-DF2": -0.51, "RPBE": 0.13, "ωB97M-V on a cluster": -0.59}, {"member": "(111), at two neighbouring top atoms (bare Si and bare Si)", "r²SCAN+rVV10": -0.37, "HSE06-D3(BJ)": -0.54, "rev-vdW-DF2": -0.61, "RPBE": 0.0}], "agreement": {"margin": 0.03, "all methods but RPBE and CCSD(T) on a cluster and ωB97M-V on a cluster": {"on_each_member's_sign": {"agree": 5, "disagree": 0}, "on_each_pair's_order": {"agree": 2, "disagree": 5, "too_close_to_tell": 3}}, "all methods": {"on_each_member's_sign": {"agree": 0, "disagree": 4, "too_close_to_tell": 1}, "on_each_pair's_order": {"agree": 2, "disagree": 6, "too_close_to_tell": 2}}, "HSE06-D3(BJ) against r²SCAN+rVV10": {"on_each_member's_sign": {"agree": 5, "disagree": 0}, "on_each_pair's_order": {"agree": 7, "disagree": 0, "too_close_to_tell": 3}, "mean_difference": -0.19, "mean_absolute_difference_as_percent_of_the_mean_size": 42.4, "mean_absolute_difference_in_changes_between_members_as_percent_of_their_mean_size": 38.3}, "rev-vdW-DF2 against r²SCAN+rVV10": {"on_each_member's_sign": {"agree": 5, "disagree": 0}, "on_each_pair's_order": {"agree": 2, "disagree": 4, "too_close_to_tell": 4}, "mean_difference": -0.084, "mean_absolute_difference_as_percent_of_the_mean_size": 22.3, "mean_absolute_difference_in_changes_between_members_as_percent_of_their_mean_size": 163.8}, "RPBE against r²SCAN+rVV10": {"on_each_member's_sign": {"agree": 0, "disagree": 4, "too_close_to_tell": 1}, "on_each_pair's_order": {"agree": 2, "disagree": 5, "too_close_to_tell": 3}, "mean_difference": 0.612, "mean_absolute_difference_as_percent_of_the_mean_size": 136.6, "mean_absolute_difference_in_changes_between_members_as_percent_of_their_mean_size": 229.8}}}, {"quantity": "the reaction energy, in eV", "methods_and_checks": [{"for": ["(001)-2×1 with rebonded SB steps, at two neighbouring rebonded atoms at a step's foot (bare Si and bare Si)", "(001)-2×1 with unrebonded SB steps, at two neighbouring atoms of a step's edge (bare Si and bare Si)", "(001)-2×1, at the two atoms of one dimer (bare Si and bare Si)", "(111), at two neighbouring top atoms (bare Si and bare Si)"], "about": "Plane-wave PAW DFT on slabs in the DFT code, with no zero-point terms. A learned potential proposed the structures, r²SCAN+rVV10 converged them, and any other method is a single point on those. This sort of step missed our check against measurements. Against 3 measured activation energies of hydrides' and HCl's sticking on Si(001) and Ge(001), with zero-point terms added and the lowest of our mechanisms for each, r²SCAN+rVV10 was off by 0.33 eV on average (98% of their mean size), and too low in each. On the same structures the error was 0.26 eV (77%) in HSE06-D3(BJ), 0.21 eV (62%) in rev-vdW-DF2, 0.19 eV (57%) in RPBE. An apparent activation energy of sticking is only a rough measure of the saddle's energy from the gas. RPBE has no dispersion term, so can put a state that dispersion binds, as it does a large adsorbed molecule, far too high. The methods' agreement is therefore also counted without it."}, {"for": ["(110), at two bonded surface atoms (bare Si and bare Si)"], "about": "Plane-wave PAW DFT on slabs in the DFT code, with no zero-point terms. A learned potential proposed the structures, r²SCAN+rVV10 converged them, and any other method is a single point on those. This sort of step missed our check against measurements. Against 3 measured activation energies of hydrides' and HCl's sticking on Si(001) and Ge(001), with zero-point terms added and the lowest of our mechanisms for each, r²SCAN+rVV10 was off by 0.33 eV on average (98% of their mean size), and too low in each. On the same structures the error was 0.26 eV (77%) in HSE06-D3(BJ), 0.21 eV (62%) in rev-vdW-DF2, 0.19 eV (57%) in RPBE. An apparent activation energy of sticking is only a rough measure of the saddle's energy from the gas. RPBE has no dispersion term, so can put a state that dispersion binds, as it does a large adsorbed molecule, far too high. The methods' agreement is therefore also counted without it. A value “on a cluster” is a hybrid's on the slab, corrected to the named method on a cluster that is cut from it, and so isn't independent of that hybrid's."}], "members": [{"member": "(001)-2×1 with rebonded SB steps, at two neighbouring rebonded atoms at a step's foot (bare Si and bare Si)", "note": "Its own record lists a doubt.", "r²SCAN+rVV10": -2.73, "HSE06-D3(BJ)": -2.97, "rev-vdW-DF2": -2.72, "RPBE": -2.09}, {"member": "(001)-2×1 with unrebonded SB steps, at two neighbouring atoms of a step's edge (bare Si and bare Si)", "r²SCAN+rVV10": -2.43, "HSE06-D3(BJ)": -2.74, "rev-vdW-DF2": -2.43, "RPBE": -1.45}, {"member": "(001)-2×1, at the two atoms of one dimer (bare Si and bare Si)", "r²SCAN+rVV10": -2.68, "HSE06-D3(BJ)": -2.89, "rev-vdW-DF2": -2.49, "RPBE": -1.87}, {"member": "(110), at two bonded surface atoms (bare Si and bare Si)", "note": "Its own record lists a doubt.", "r²SCAN+rVV10": -2.57, "HSE06-D3(BJ)": -2.77, "rev-vdW-DF2": -2.33, "RPBE": -1.48}, {"member": "(111), at two neighbouring top atoms (bare Si and bare Si)", "r²SCAN+rVV10": -2.79, "HSE06-D3(BJ)": -3.05, "rev-vdW-DF2": -2.81, "RPBE": -2.03}], "agreement": {"margin": 0.03, "all methods but RPBE": {"on_each_member's_sign": {"agree": 5, "disagree": 0}, "on_each_pair's_order": {"agree": 9, "disagree": 1}}, "all methods": {"on_each_member's_sign": {"agree": 5, "disagree": 0}, "on_each_pair's_order": {"agree": 8, "disagree": 2}}, "HSE06-D3(BJ) against r²SCAN+rVV10": {"on_each_member's_sign": {"agree": 5, "disagree": 0}, "on_each_pair's_order": {"agree": 9, "disagree": 0, "too_close_to_tell": 1}, "mean_difference": -0.244, "mean_absolute_difference_as_percent_of_the_mean_size": 9.2, "mean_absolute_difference_in_changes_between_members_as_percent_of_their_mean_size": 30.7}, "rev-vdW-DF2 against r²SCAN+rVV10": {"on_each_member's_sign": {"agree": 5, "disagree": 0}, "on_each_pair's_order": {"agree": 9, "disagree": 1}, "mean_difference": 0.084, "mean_absolute_difference_as_percent_of_the_mean_size": 3.5, "mean_absolute_difference_in_changes_between_members_as_percent_of_their_mean_size": 80.7}, "RPBE against r²SCAN+rVV10": {"on_each_member's_sign": {"agree": 5, "disagree": 0}, "on_each_pair's_order": {"agree": 8, "disagree": 1, "too_close_to_tell": 1}, "mean_difference": 0.856, "mean_absolute_difference_as_percent_of_the_mean_size": 32.4, "mean_absolute_difference_in_changes_between_members_as_percent_of_their_mean_size": 127.3}}}]}